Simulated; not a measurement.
{"formula": "SrMg3Ag2", "space_group": "P6/mmm", "property": "relaxed structure and formation energy", "method": {"name": "r²SCAN", "program": "dft", "known_error": "On alloys and other crystals with few anions or none in our tests, it missed measured formation enthalpies by 0.05 eV per atom and volumes by 1.5% on average. Its competing phases and elements may have used any of our builds. Put on one zero, their energies agreed within 0.13 meV per atom in nine of ten, but about one magnetic run in fifty ended in another state."}, "notes": ["A learned potential took the relaxation's first steps, and DFT finished it. No distortion of lower symmetry was looked for, except any that an order of spins or orbitals brings, so the crystal may be unstable against one.", "The hull is built from a list of measured and predicted phases of these elements, in the same method. Most of those were relaxed by a learned potential and then loosely by DFT, which in a few left the potential's cell as it was.", "In our tests the cohesive energies of 22 transition metals missed by 0.4 eV per atom on average, and a compound carries its elements' errors in proportion.", "The states at the Fermi level are averaged over about 0.1 eV.", "The formation energy is relative to fcc Sr (ferromagnetic in r²SCAN, unlike the real metal; the moments lower that metal by about 8 meV per Sr atom), hcp Mg and fcc Ag."], "values": {"formation_energy_eV_per_atom": -0.193, "energy_above_hull_meV_per_atom": 19, "cohesive_energy_eV_per_atom": 2.3, "band_gap_eV": 0.0, "states_at_fermi_level_per_eV_per_atom": 0.48, "unenhanced_sommerfeld_coefficient_mJ_per_K2_per_mol_of_atoms": 1.14, "density_g_per_cm3": 4.3, "volume_Å3_per_atom": 24.21, "magnetic_order": "none", "dimensions_of_bonding": 3, "is_polar": false, "nearest_neighbours_Å": {"Mg–Ag": 2.86, "Sr–Ag": 3.52}, "neighbours": {"Sr": "6 Ag at 3.52 Å, 12 Mg at 3.79 Å and 2 Sr at 4.52 Å", "Mg": "4 Ag at 2.86 Å, 4 Mg at 3.05 Å and 4 Sr at 3.79 Å [icosahedron]", "Ag": "6 Mg at 2.86 Å, 3 Ag at 3.52 Å and 3 Sr at 3.52 Å"}, "lowest_mixture_of_other_formulas": [{"formula": "SrMg4Ag2", "space_group": "P4_2/mnm", "share_of_atoms": 0.778, "formation_energy_eV_per_atom": -0.2, "structure_is_from": "Alexandria"}, {"formula": "MgAg", "space_group": "Pm-3m", "share_of_atoms": 0.111, "formation_energy_eV_per_atom": -0.212, "structure_is_by_analogy": true}, {"formula": "SrAg", "space_group": "Pnma", "share_of_atoms": 0.111, "formation_energy_eV_per_atom": -0.29, "structure_is_from": "the Materials Project"}], "energy_above_that_mixture_meV_per_atom": 19}, "structure": {"cell": {"a": 6.093, "c": 4.517}, "sites": [["Sr", "1a", 0, 0, 0], ["Mg", "3g", 0.5, 0, 0.5], ["Ag", "2c", "1/3", "2/3", 0]], "relaxed_in": "r²SCAN", "before_relaxation": {"source": "a calculated one from the Alexandria database", "space_group": "P6/mmm", "cell": {"a": 6.058, "c": 4.621}, "sites": [["Sr", "1a", 0, 0, 0], ["Mg", "3g", 0.5, 0, 0.5], ["Ag", "2c", "1/3", "2/3", 0]]}}, "notes_on_the_results": {"notes": ["Another structure of this formula, one from Alexandria in space group P6/mmm too but with its atoms arranged differently, lies 18 meV per atom below the crystal. That structure has a formation energy of −0.211 eV per atom and 24.2 Å³ per atom, and is listed with 18 atoms in its primitive cell. On its own mesh of k-points, that structure's gap is zero in r²SCAN.", "No lower state came from starting with parallel spins."]}, "run_times": {"relaxation_and_ground_state": ["The learned potential PET-MAD, first guess at the structure, which DFT may not use (6 atoms): 7 s on 4 vCPUs (AMD EPYC).", "r²SCAN single point, 5 runs (6 atoms): from 10 s (288 k-points, light settings) to 17 s (704 k-points) on 4 vCPUs (Intel Xeon), summing to 65 s.", "r²SCAN relaxation (6 atoms, 288 k-points, 8 steps): 23 s on 4 vCPUs (Intel Xeon).", "r²SCAN relaxation (6 atoms, 704 k-points, 5 steps): 11 s on 16 vCPUs (Intel Xeon).", "r²SCAN single point with band energies (6 atoms, 441 k-points, bands at 152 k-points): 22 s on 4 vCPUs (Intel Xeon).", "Together these used 11 vCPU-minutes."]}}